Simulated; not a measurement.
{"formula": "Ba6ThO8", "space_group": "Fm-3m", "property": "band gap", "method": {"name": "HSE06, without phonons or spin–orbit coupling, but for the values that name the coupling", "program": "dft", "known_error": "In our tests on crystals other than halides to which it gave 4 to 6 eV, HSE06 missed 14 measured band gaps by 0.4 eV on average, nearly always too narrow, and 28 edges of absorption by as much, either way."}, "notes": ["The change that spin–orbit coupling makes to the gap is from HSE06 made self-consistent with it."], "values": {"band_gap_eV": 4.09, "gap_type": "direct", "valence_top_at": "Γ", "conduction_bottom_at": "Γ", "least_direct_gap_eV": 4.09, "band_gap_with_spin_orbit_eV": 3.86, "least_direct_gap_with_spin_orbit_eV": 3.86}, "structure": {"cell": {"a": 10.99}, "sites": [["Ba", "24d", 0, 0.25, 0.25], ["Th", "4a", 0, 0, 0], ["O", "8c", 0.25, 0.25, 0.25], ["O", "24e", 0.2126, 0, 0]], "relaxed_in": "r²SCAN", "starting_structure": "a calculated one from the Alexandria database"}, "ground_state": {"method": "r²SCAN", "program": "dft", "energy_above_hull_meV_per_atom": 32, "band_gap_eV": 3.13, "band_gap_with_spin_orbit_eV": 2.91, "magnetic_order": "none"}, "run_times": {"this_property": ["HSE06 single point with band energies (15 atoms, 16 k-points, bands at 2 k-points): 14 s on 16 vCPUs (Intel Xeon).", "HSE06 single point (15 atoms, 16 k-points): 10 s on 16 vCPUs (AMD EPYC).", "HSE06+SOC single point (15 atoms, 16 k-points): 47 s on 16 vCPUs (AMD EPYC).", "Together these used 19 vCPU-minutes."]}}